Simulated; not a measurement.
{"formula": "Ag2AsTeS4", "space_group": "P1", "property": "optical response and colour of a metal", "method": {"name": "r²SCAN+rVV10", "program": "dft", "known_error": "In our tests on 21 metals, its reflectance near 633 nm missed the measured one by 4 percentage points in the median, but by 19 to 28 in copper, TiN and AuAl₂, and in an earlier test by 38 in VN."}, "notes": ["The spectrum is that of independent particles, without local fields or spin–orbit coupling. The free electrons' damping isn't calculated, but taken as 0.1 eV. The transitions between bands are smeared by 0.1 eV, and their lifetimes, which would smooth peaks and dips, are left out.", "A reflectance is a flat surface's at normal incidence, and the colour is that of its mirror reflection in daylight. They and ε are means over polarisations. The film is free-standing and has that mean ε, and the sunlight is AM1.5G. The sphere is far smaller than the wavelength, and a value for a range is a mean over photon energy.", "r²SCAN+rVV10 puts the filled d bands of Ag too high, so any transitions from them begin too low, in a true metal by some tenths of an eV.", "The lowest plasmon is taken as the first energy at which ε₁ rises through zero with an ε₂ under 2, or under 5 if that zero is sharp. The strongest peak of energy loss can lie far higher. Over 8 eV ε₁ often grazes zero, so the plasmon can be many eV wide, and another zero could have counted. Its energy hasn't been tested against measurement."], "structure": {"cell": {"a": 5.351, "b": 6.557, "c": 6.863, "alpha": 64.76, "beta": 77.67, "gamma": 65.69}, "sites": [["Ag", "1a", 0, 0, 0], ["Ag", "1a", 0.4201, 0.5506, 0.6608], ["As", "1a", 0.682, 0.0739, 0.4799], ["Te", "1a", 0.8096, 0.6187, 0.0905], ["S", "1a", 0.048, 0.7938, 0.3995], ["S", "1a", 0.1705, 0.3235, 0.99], ["S", "1a", 0.5056, 0.8239, 0.7925], ["S", "1a", 0.8602, 0.2327, 0.6188]], "relaxed_in": "r²SCAN+rVV10", "starting_structure": "a calculated one from the Alexandria database"}, "values": {"unscreened_plasma_energy_of_free_electrons_eV": 2.17, "least_unscreened_plasma_energy_over_polarisations_eV": 0.6, "polarisation_of_plasmon_and_onset": "in the direction in which the crystal conducts best", "lowest_plasmon_eV": 17.33, "interband_onset_eV": 0.53, "reflectance_percent": {"450 nm": 28, "550 nm": 27, "633 nm": 26, "650 nm": 26}, "permittivity_at_633_nm": {"ε1": 7.4, "ε2": 3.8}, "interband_ε2": {"0.5 eV": 0.82, "0.75 eV": 3.9, "1 eV": 4.5, "1.25 eV": 3.3, "1.5 eV": 2.8, "2 eV": 3.6, "3 eV": 4.9, "5 eV": 5.8}, "colour_CIELAB": {"L*": 59, "a*": -3, "b*": -2, "C*": 3}, "sunlight_absorbed_by_an_opaque_piece_percent": 73, "daylight_through_a_10_nm_film_percent": 61, "width_of_hyperbolic_range_eV": 0.4, "absorption_of_a_small_sphere_in_water_um2_per_um3": {"400 to 700 nm": 9.1, "700 to 1350 nm": 5.9}, "mean_interband_ε2_from_800_to_2500_nm": 3.4}, "ground_state": {"method": "r²SCAN+rVV10", "program": "dft", "energy_above_hull_meV_per_atom": 81, "magnetic_order": "none"}, "notes_on_the_results": {"notes": ["The free electrons' plasma energy is 2.17 eV (2.9 at 29° from b, 2.4 at 6° from c and 0.6 nearly perpendicular to the bc plane). The plasmon is given for light polarised in the direction in which the crystal conducts best. That polarisation's ε₁ first rises through zero at 0.96 eV, but with an ε₂ of 5.0 that is too damped to count as a plasmon. The lowest zero that is sharp, or has little loss, is the plasmon at 17.33 eV.", "Up to 8 eV, the mean ε₂ of the transitions between bands has local peaks of 4.5 at 1.0 eV, 6.0 at 2.7 eV and 6.7 at 4.3 eV. For light polarised in the direction in which the crystal conducts best, the ε₂ of the transitions between bands first reaches 1 at 0.53 eV. A clear window, in which it stays under 1 just above the plasmon, is looked for only where the plasmon lies under 5 eV.", "At 633 nm, depending on the polarisation, the reflectance runs from 23 to 28%, a contrast of 5 points.", "Between 0.5 and 5 eV, a small sphere of it in water absorbs with its most prominent peak at 0.80 eV, where its cross-section for each volume is 8.1 μm² per μm³ and ε is −2.3 + 4.8i for the polarisation that absorbs most. By 5 eV that cross-section has risen further, to 37. The sphere's plasmon needs ε₁ near −3.5 and a small ε₂.", "From 0.3 eV, the lowest energy that is looked at, to 0.70 eV the crystal is hyperbolic: ε₁ is negative for one polarisation and positive for another, and in both larger in size than ε₂. The loss matters least at 0.43 eV, where ε is −31 + 10i at 23° from b and 7.8 + 0.51i nearly perpendicular to the bc plane. Its upper end is set by the negative ε₁, and just beyond it ε is −5.2 + 5.2i at 13° from b."]}, "run_times": {"this_property": ["r²SCAN+rVV10 single point with independent-particle optics (8 atoms, 336 k-points, 103 bands, k·p interpolation between the k-points): 57 s on 16 vCPUs (AMD EPYC)."]}}